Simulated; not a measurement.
{"material": "amorphous SiO₂/largely crystalline HfO₂ with an oxide layer of 75% Cs and 25% Ga", "family": "dipole layers between amorphous silica and largely crystalline hafnia", "design": {"dopant": "Ga", "codopant": "Cs", "share": 75}, "added_cations_1e14_per_cm2": {"Cs": 5.44, "Ga": 1.81}, "method": "Learned potentials made this structure. NEP89 quenched the two films, and PET-MAD relaxed them, and then, with every mass set to 25 u, melted the middle of the stack at 5000 K, held it at 3200 K for 4.5 ps, cooled it to 1400 K in 9 ps and then to 100 K, and relaxed it. r²SCAN at 500 eV (PAW, Γ point, dipole correction) then relaxed it for up to 12 steps, towards 0.12 eV/Å. Atoms tagged 0 stayed where the potentials put them, and those tagged 2 moved as one body. The undoped stacks' and crystalline oxides' values were calculated beforehand in the DFT code, with the same PAW files. A threshold shift is the vacuum step of a blank, which is the same stack with a layer of HfO₂, less this stack's.", "check_against_measurements": "This method missed its check: for six elements, differences between mean shifts were 0.32 V off, where 0.25 was allowed and predicting no change gives 0.44. That supports a large change's direction, and not its size. The other quantities are unchecked. No measured shift was compared for Cs. No measured shift was compared for Ga.", "limits": "There is no silicon channel, gate metal or fixed charge, and the layer was put at the interface by hand. The potentials have no explicit long-range electrostatics. PET-MAD's energies favour large dipoles more than r²SCAN's do, so it probably exaggerates differences between layers. The slab's free faces can set its gap. The melt's height is fixed by an assumed volume for each oxide, which the added thickness mostly repeats.", "note": "This is one small glass. Its step scatters from glass to glass by 0.6 to 1.2 V, depending on the layer, so only the mean of many is a prediction. A state's shares are as the DFT code divides it among the atoms, and another division would give other shares.", "zero_of_the_shifts": "The blank only adds HfO₂ to HfO₂, which should shift nothing, yet its vacuum step lies 0.26 ± 0.05 V from that of the stack with no layer, for an unknown cause. So the zero of these shifts is unsure by about that much, and those from the blank were mostly more negative than the measured ones.", "threshold_shift_of_all_cells_V": {"mean": -1.679, "standard_error": 0.126, "cells": 123, "mean_from_the_stack_with_no_layer": -1.419}, "r2SCAN": {"vacuum_step_hafnia_less_silica_eV": -0.955, "slab_gap_eV": 3.013, "highest_filled_state_shares": {"O": 0.94, "Si": 0.05, "Hf": 0.0, "Cs": 0.01, "Ga": 0.0}, "lowest_empty_state_shares": {"O": 0.5, "Si": 0.02, "Hf": 0.36, "Cs": 0.09, "Ga": 0.02}, "threshold_shift_V": -0.874, "largest_force_left_eV_per_angstrom": 0.107, "dopants": {"Cs": {"effective_coordination_number": 5.9, "oxygen_bond_angstrom": 3.122, "share_of_its_oxygens_on_Si": 0.72, "share_of_its_oxygens_on_Hf": 0.31}, "Ga": {"effective_coordination_number": 3.94, "oxygen_bond_angstrom": 1.868, "share_of_its_oxygens_on_Si": 0.5, "share_of_its_oxygens_on_Hf": 0.62}}, "Si_O_Si_bridges": 43, "oxygens_on_one_Si": 10, "O_O_bonds": 0}, "structure_from_the_learned_potentials": {"cell_angstrom": [10.5, 10.5, 30.0], "elements": "O O Si O O Si O O O O Si Si O Si O O Si Si Si O Si O O O Si Si O O O O Si Si O O O O Si O O O O O Si O Si Si O Si O O O O Si O O O O O O O O Si O Si Si Si O O Si O O O O O Hf O O O O O O Hf Hf Hf Hf O Hf Hf O O O O O O O Hf O Hf O O O O O O Hf O Hf Hf O O Hf O Hf O O O O O Hf Hf Hf O O Hf O O O Hf O O O Hf Hf O O Hf O O O O Hf Hf O O Cs Cs Ga Cs Cs O O Ga O O Cs O O Cs", "tags": "10011100110111100111001010010100011010000001010000110001011001111111010121122121211112211111222221211221122211222122111111112222111221221211222211111111111111", "positions_angstrom": [[10.283, 5.542, 11.356], [4.109, 6.675, 7.432], [1.584, 4.051, 7.955], [9.348, 9.398, 12.124], [7.511, 5.403, 10.999], [1.315, 5.644, 10.704], [2.352, 7.379, 5.679], [8.678, 5.124, 7.572], [3.812, 1.639, 10.271], [8.814, 3.47, 9.629], [1.629, 8.667, 6.399], [0.194, 0.813, 16.512], [1.84, 0.145, 18.678], [1.616, 8.678, 9.584], [6.791, 9.234, 12.424], [1.655, 8.47, 8.026], [7.398, 9.168, 8.488], [2.723, 10.302, 17.301], [8.186, 8.638, 13.026], [3.958, 3.268, 12.29], [3.836, 0.393, 6.257], [2.869, 3.189, 7.487], [3.995, 5.383, 13.935], [0.127, 3.354, 7.791], [3.825, 4.931, 12.447], [7.943, 5.652, 6.208], [7.91, 9.407, 5.388], [0.281, 9.51, 10.018], [6.96, 10.434, 7.568], [4.213, 0.247, 17.768], [5.672, 6.67, 7.852], [6.789, 10.482, 5.947], [5.194, 10.15, 5.707], [2.791, 9.742, 9.889], [4.176, 9.551, 12.683], [5.534, 3.272, 6.613], [9.331, 9.049, 10.52], [0.074, 8.82, 5.911], [6.182, 8.06, 8.548], [6.534, 6.389, 6.521], [7.602, 4.289, 5.336], [2.514, 9.981, 6.005], [3.943, 3.288, 6.258], [5.301, 10.041, 10.199], [9.007, 8.393, 6.114], [5.431, 10.046, 11.892], [3.984, 0.674, 7.862], [2.973, 6.073, 6.426], [8.116, 2.613, 7.239], [3.692, 1.853, 5.503], [2.289, 5.315, 11.954], [1.639, 4.572, 9.542], [9.042, 3.619, 8.087], [3.614, 4.779, 5.604], [7.008, 1.477, 5.303], [4.888, 5.534, 11.32], [8.846, 6.849, 5.561], [1.599, 7.232, 10.328], [8.46, 7.038, 12.723], [8.65, 8.45, 7.712], [5.913, 5.393, 8.82], [4.009, 0.234, 9.449], [8.387, 8.79, 14.595], [8.82, 6.275, 11.3], [4.861, 2.365, 11.293], [6.083, 4.936, 10.373], [9.046, 7.484, 10.249], [5.93, 3.312, 10.518], [7.038, 2.917, 6.073], [8.07, 9.796, 9.837], [1.665, 5.462, 7.177], [5.685, 1.204, 12.101], [0.521, 6.05, 24.691], [9.504, 0.801, 19.291], [2.644, 4.26, 20.526], [8.162, 7.791, 22.682], [5.441, 0.795, 22.877], [1.546, 2.362, 20.594], [8.206, 2.539, 24.636], [1.512, 7.941, 19.001], [0.516, 2.55, 24.696], [5.833, 9.509, 18.575], [2.822, 7.891, 20.6], [0.296, 6.059, 19.055], [5.252, 6.097, 19.16], [0.514, 9.552, 24.697], [6.914, 4.29, 24.264], [7.946, 7.715, 20.473], [9.262, 9.489, 21.028], [9.439, 7.751, 19.05], [4.07, 4.149, 19.152], [6.859, 9.533, 20.361], [8.162, 4.288, 22.678], [8.206, 9.536, 24.642], [5.441, 4.295, 22.874], [1.664, 7.801, 24.268], [0.191, 0.798, 22.88], [2.652, 0.628, 20.655], [2.912, 7.806, 22.681], [4.072, 2.319, 20.97], [7.028, 9.731, 16.987], [8.162, 0.787, 22.684], [5.441, 7.798, 22.876], [9.32, 2.667, 21.007], [5.5, 2.696, 19.567], [0.189, 7.8, 22.881], [4.326, 2.546, 23.163], [6.912, 7.791, 24.267], [6.655, 7.575, 18.744], [4.082, 6.102, 20.924], [1.662, 0.8, 24.271], [8.211, 6.035, 24.637], [9.577, 2.545, 23.165], [6.778, 6.065, 20.772], [5.765, 2.544, 24.691], [2.957, 9.552, 24.641], [6.482, 1.059, 18.975], [1.334, 4.215, 18.978], [7.996, 4.441, 20.561], [0.047, 9.453, 19.362], [10.488, 2.709, 19.293], [1.419, 9.561, 20.939], [1.817, 0.662, 16.158], [7.949, 0.798, 20.573], [2.912, 4.298, 22.678], [2.962, 6.05, 24.632], [2.959, 2.553, 24.639], [9.579, 6.044, 23.164], [4.175, 8.063, 19.082], [6.57, 4.307, 18.926], [4.02, 9.666, 21.042], [9.575, 9.547, 23.168], [6.91, 0.79, 24.268], [6.852, 2.649, 20.966], [5.768, 6.044, 24.688], [4.329, 6.047, 23.159], [9.32, 4.396, 18.949], [0.191, 4.295, 22.88], [9.336, 6.036, 21.003], [2.763, 8.83, 16.618], [1.666, 4.298, 24.266], [4.324, 9.548, 23.166], [5.764, 9.543, 24.694], [2.912, 0.804, 22.684], [5.335, 7.677, 14.953], [1.91, 0.635, 12.8], [8.571, 9.829, 16.089], [7.808, 3.219, 16.386], [1.275, 7.214, 14.274], [1.609, 6.064, 20.627], [0.057, 2.205, 17.305], [2.705, 7.243, 17.558], [10.181, 9.856, 17.191], [4.205, 6.187, 17.399], [2.892, 3.809, 16.297], [9.56, 0.803, 15.322], [1.156, 6.231, 17.218], [8.592, 2.079, 11.779]]}, "structure_after_r2SCAN": {"cell_angstrom": [10.5, 10.5, 30.0], "elements": "O O Si O O Si O O O O Si Si O Si O O Si Si Si O Si O O O Si Si O O O O Si Si O O O O Si O O O O O Si O Si Si O Si O O O O Si O O O O O O O O Si O Si Si Si O O Si O O O O O Hf O O O O O O Hf Hf Hf Hf O Hf Hf O O O O O O O Hf O Hf O O O O O O Hf O Hf Hf O O Hf O Hf O O O O O Hf Hf Hf O O Hf O O O Hf O O O Hf Hf O O Hf O O O O Hf Hf O O Cs Cs Ga Cs Cs O O Ga O O Cs O O Cs", "tags": "10011100110111100111001010010100011010000001010000110001011001111111010121122121211112211111222221211221122211222122111111112222111221221211222211111111111111", "positions_angstrom": [[10.282, 5.569, 11.361], [4.109, 6.675, 7.432], [1.584, 4.051, 7.955], [9.306, 9.403, 12.11], [7.489, 5.424, 11.025], [1.317, 5.647, 10.703], [2.352, 7.379, 5.679], [8.678, 5.124, 7.572], [3.808, 1.664, 10.266], [8.82, 3.497, 9.626], [1.629, 8.667, 6.399], [-0.241, 1.337, 16.126], [1.445, 0.673, 18.29], [1.62, 8.682, 9.584], [6.726, 9.197, 12.316], [1.655, 8.47, 8.026], [7.398, 9.168, 8.488], [2.294, 10.814, 16.902], [8.111, 8.663, 12.983], [3.997, 3.297, 12.3], [3.836, 0.393, 6.257], [2.869, 3.189, 7.487], [4.059, 5.494, 13.866], [0.127, 3.354, 7.791], [3.838, 4.964, 12.416], [7.943, 5.652, 6.208], [7.91, 9.407, 5.388], [0.281, 9.498, 10.03], [6.96, 10.434, 7.568], [3.8, 0.74, 17.311], [5.672, 6.67, 7.852], [6.789, 10.482, 5.947], [5.194, 10.15, 5.707], [2.784, 9.756, 9.882], [4.102, 9.612, 12.576], [5.534, 3.272, 6.613], [9.322, 9.053, 10.511], [0.074, 8.82, 5.911], [6.182, 8.06, 8.548], [6.534, 6.389, 6.521], [7.602, 4.289, 5.336], [2.514, 9.981, 6.005], [3.943, 3.288, 6.258], [5.304, 10.07, 10.141], [9.007, 8.393, 6.114], [5.394, 10.064, 11.823], [3.984, 0.674, 7.862], [2.973, 6.073, 6.426], [8.116, 2.613, 7.239], [3.692, 1.853, 5.503], [2.278, 5.286, 11.951], [1.637, 4.573, 9.541], [9.042, 3.619, 8.087], [3.614, 4.779, 5.604], [7.008, 1.477, 5.303], [4.854, 5.55, 11.251], [8.846, 6.849, 5.561], [1.624, 7.236, 10.338], [8.456, 7.056, 12.734], [8.65, 8.45, 7.712], [5.913, 5.393, 8.82], [3.992, 0.257, 9.443], [8.24, 8.917, 14.541], [8.809, 6.285, 11.302], [4.867, 2.383, 11.284], [6.08, 4.942, 10.366], [9.029, 7.487, 10.245], [5.94, 3.322, 10.513], [7.038, 2.917, 6.073], [8.074, 9.806, 9.82], [1.665, 5.462, 7.177], [5.69, 1.207, 12.068], [0.072, 6.605, 24.294], [9.067, 1.346, 18.914], [2.204, 4.792, 20.138], [7.712, 8.346, 22.285], [4.992, 1.351, 22.48], [1.1, 2.894, 20.183], [7.757, 3.095, 24.24], [1.085, 8.473, 18.619], [0.067, 3.105, 24.299], [5.402, 10.042, 18.179], [2.399, 8.44, 20.21], [-0.157, 6.594, 18.701], [4.8, 6.64, 18.785], [0.065, 10.108, 24.301], [6.464, 4.846, 23.867], [7.504, 8.257, 20.074], [8.816, 10.042, 20.639], [9.011, 8.308, 18.667], [3.638, 4.7, 18.781], [6.425, 10.055, 19.964], [7.712, 4.844, 22.282], [7.756, 10.091, 24.246], [4.991, 4.851, 22.477], [1.214, 8.356, 23.872], [-0.258, 1.353, 22.483], [2.231, 1.18, 20.264], [2.462, 8.362, 22.285], [3.637, 2.876, 20.568], [6.62, 10.229, 16.61], [7.712, 1.343, 22.287], [4.991, 8.354, 22.479], [8.876, 3.226, 20.603], [5.082, 3.242, 19.157], [-0.26, 8.356, 22.485], [3.876, 3.102, 22.766], [6.463, 8.346, 23.87], [6.23, 8.086, 18.333], [3.643, 6.659, 20.54], [1.212, 1.356, 23.875], [7.761, 6.59, 24.24], [9.128, 3.1, 22.769], [6.328, 6.606, 20.385], [5.315, 3.099, 24.294], [2.508, 10.107, 24.245], [6.029, 1.573, 18.615], [0.892, 4.762, 18.6], [7.548, 4.987, 20.162], [-0.38, 10.003, 18.994], [10.042, 3.25, 18.897], [0.993, 10.114, 20.555], [1.386, 1.19, 15.772], [7.503, 1.334, 20.179], [2.463, 4.854, 22.281], [2.513, 6.606, 24.235], [2.51, 3.109, 24.243], [9.13, 6.6, 22.768], [3.768, 8.612, 18.709], [6.14, 4.856, 18.51], [3.593, 10.225, 20.643], [9.126, 10.103, 22.772], [6.461, 1.346, 23.872], [6.407, 3.203, 20.564], [5.319, 6.6, 24.291], [3.88, 6.603, 22.763], [8.885, 4.947, 18.554], [-0.258, 4.851, 22.483], [8.897, 6.58, 20.598], [2.286, 9.341, 16.218], [1.217, 4.853, 23.87], [3.875, 10.103, 22.77], [5.314, 10.099, 24.298], [2.462, 1.36, 22.288], [5.105, 7.991, 14.835], [1.868, 0.818, 12.735], [8.203, 10.262, 15.789], [7.7, 4.453, 15.885], [1.11, 7.51, 13.934], [1.177, 6.61, 20.243], [-0.382, 2.742, 16.897], [2.192, 7.769, 17.175], [9.794, 10.403, 16.869], [3.68, 6.708, 17.049], [2.431, 4.262, 16.026], [9.146, 1.235, 14.927], [0.641, 6.759, 16.821], [8.594, 2.064, 11.773]]}, "run_times": ["melt and quench of 2 cells with the learned potential PET-MAD, 64 runs (158 atoms): 3,193 to 6,081 s each on 4 vCPUs (AMD EPYC).", "r²SCAN relaxation, 125 runs (158 atoms): 126 to 1,366 s each on 16 vCPUs (AMD EPYC, Intel Xeon).", "HSE06 single point, 4 runs (158 atoms): 643 to 978 s each on 16 vCPUs (AMD EPYC, Intel Xeon)."]}